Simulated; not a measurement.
{"formula": "Ba2Pd2GaAl", "space_group": "Ibam", "property": "optical response and colour of a metal", "method": {"name": "r²SCAN+rVV10", "program": "dft", "known_error": "In our tests on 21 metals, its reflectance near 633 nm missed the measured one by 4 percentage points in the median, but by 19 to 28 in copper, TiN and AuAl₂, and in an earlier test by 38 in VN."}, "notes": ["The spectrum is that of independent particles, without local fields or spin–orbit coupling. The free electrons' damping isn't calculated, but taken as 0.1 eV. The transitions between bands are smeared by 0.1 eV, and their lifetimes, which would smooth peaks and dips, are left out.", "A reflectance is a flat surface's at normal incidence, and the colour is that of its mirror reflection in daylight. They and ε are means over polarisations. The film is free-standing and has that mean ε, and the sunlight is AM1.5G. The sphere is far smaller than the wavelength, and a value for a range is a mean over photon energy.", "The lowest plasmon is taken as the first energy at which ε₁ rises through zero with an ε₂ under 2, or under 5 if that zero is sharp. The strongest peak of energy loss can lie far higher. Over 8 eV ε₁ often grazes zero, so the plasmon can be many eV wide, and another zero could have counted. Its energy hasn't been tested against measurement."], "values": {"unscreened_plasma_energy_of_free_electrons_eV": 4.12, "least_unscreened_plasma_energy_over_polarisations_eV": 1.74, "polarisation_of_plasmon_and_onset": "along a", "lowest_plasmon_eV": 8.25, "interband_onset_eV": null, "reflectance_percent": {"450 nm": 59, "550 nm": 62, "633 nm": 64, "650 nm": 64}, "permittivity_at_633_nm": {"ε1": -7.2, "ε2": 15}, "interband_ε2": {"0.5 eV": 58, "0.75 eV": 34, "1 eV": 23, "1.25 eV": 19, "1.5 eV": 19, "2 eV": 14, "3 eV": 5.1, "5 eV": 3.9}, "plasmonic_quality_−ε1/ε2_at_633_nm": 0.47, "colour_CIELAB": {"L*": 83, "a*": 1, "b*": 3, "C*": 3}, "sunlight_absorbed_by_an_opaque_piece_percent": 35, "daylight_through_a_10_nm_film_percent": 32, "width_of_hyperbolic_range_eV": 0.0, "absorption_of_a_small_sphere_in_water_um2_per_um3": {"400 to 700 nm": 30, "700 to 1350 nm": 4.8}, "mean_interband_ε2_from_800_to_2500_nm": 28}, "structure": {"cell": {"a": 6.097, "b": 17.101, "c": 6.168}, "sites": [["Ba", "8j", 0.2463, 0.1609, 0], ["Pd", "8j", 0.2443, 0.4213, 0], ["Ga", "4a", 0, 0, 0.25], ["Al", "4b", 0.5, 0, 0.25]], "relaxed_in": "r²SCAN+rVV10", "starting_structure": "a calculated one from the Alexandria database"}, "ground_state": {"method": "r²SCAN+rVV10", "program": "dft", "energy_above_hull_meV_per_atom": 91, "magnetic_order": "none"}, "notes_on_the_results": {"notes": ["The free electrons' plasma energy is 4.12 eV (4.9 along a, 1.7 along b and 4.9 along c). The plasmon is given for light polarised along a, where the crystal conducts best. That polarisation's ε₁ first rises through zero at 4.12 eV, but with an ε₂ of 4.2 that is too damped to count as a plasmon. With such a loss a zero counts only if its width is under a fifth of its energy, and this one's width is 3.37 eV. The lowest zero that is sharp, or has little loss, is the plasmon at 8.25 eV.", "Up to 8 eV, the mean ε₂ of the transitions between bands has a local peak of 5.0 at 4.4 eV. For light polarised along a, the ε₂ of the transitions between bands is already over 1 at 0.3 eV, the lowest energy that is looked at, so no onset is given. A clear window, in which it stays under 1 just above the plasmon, is looked for only where the plasmon lies under 5 eV.", "At 633 nm, depending on the polarisation, it reflects 66% along a, 59% along b and 67% along c, a contrast of 8 points.", "Between 0.5 and 5 eV, a small sphere of it in water absorbs with its most prominent peak at 3.79 eV, where its cross-section for each volume is 82 μm² per μm³ and ε is −1.7 + 3.8i for the polarisation that absorbs most. The sphere's plasmon needs ε₁ near −3.5 and a small ε₂.", "From 0.3 eV, the lowest energy that is looked at, to 1.88 eV, ε₁ is negative for one polarisation and positive for another, and that is the widest of several such stretches. But to count as hyperbolic it has to be larger in size than ε₂ in both, and no such range is 0.05 eV wide. Within that stretch it comes nearest at 1.20 eV, where ε is −23 + 21i along a, 16 + 20i along b and −22 + 19i along c."]}, "run_times": {"this_property": ["r²SCAN+rVV10 single point with independent-particle optics (12 atoms, 200 k-points, 100-point k-mesh for the optics, 203 bands, k·p interpolation between the k-points): 1.8 min on 16 vCPUs (Intel Xeon)."]}}